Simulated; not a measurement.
{"what": "The least recoil energy that knocks MoCl off a surface, as in sputtering and in the ion step of plasma atomic layer etching", "surface": "bare Mo(100), then modified (added Cl: 2 in the cell, or 2.5 per nm²)", "kick": "It's given to the group MoCl, led by its Mo, with ligands that it shared with its neighbours, along the outward normal. All its atoms get the same velocity, whereas a real collision usually hits one. Of a recoil of the Mo alone, only 73% would be the motion of the group as a whole, so its threshold could be quite different.", "series": "Other records change the material, its ending, the modifier, its coverage, the kicked atoms or the angle.", "method": "Born–Oppenheimer molecular dynamics in plane-wave PAW DFT, with r²SCAN in VASP, a cutoff of 400 eV and no dipole correction. It has a shifted 2×2 mesh, Gaussian smearing of 0.2 eV, whose free energy it follows, and the PAW files Cl and Mo.", "search": "The kicked atoms are given one common velocity, and the rest start still, at 0 K. Velocity Verlet moves them on VASP's forces, with no thermostat and a time step that keeps each move under about 0.1 Å. As bonds stretch, the electrons are solved again from spin-polarised starts, and a lower state is taken. A trial near the threshold then goes back to about where that state became the lower. The energy that it still gains is added to the outward motion of the kicked atoms and their ligands. A trial ends once the leading atom has turned back, or has come clear, with whatever it carries, by 2.5 Å more than the covalent radii's sum and at least 4 Å, or by 0.8 Å less once it's over the whole slab and pulled by under 0.2 eV/Å. One that does neither in 1.6 ps or 700 steps, or that nears the slab's next image, counts as not leaving. One that is clear counts as leaving if it has energy to spare. That is its kinetic energy along the normal, less the binding that remains and the numerical drift of the total energy, of which a hot molecule, or one with atoms that weren't kicked, is charged only its rise's share. The binding comes from the slab and the fragment calculated apart, each neutral and as it stands. Kicks are tried until one that takes it off and one that doesn't lie within 6%. That assumes that a stronger kick never does less, which can fail where the atom runs into others or can take them with it. Where that seemed likely, a weaker kick was tried too.", "limits": "This is one site and one direction, and counts only the first flight. What leaves is taken to be neutral, and the electrons stay in their lowest state that was found. Their total spin is free to change, which a real flight may be too quick for, and would then cost more. There are no vibrations, which would spread the threshold, and no spin–orbit coupling, which would lower it for a heavy open-shell atom. It isn't the ion energy at which sputtering begins, since an ion passes on only part of its energy, and that has to be turned outwards.", "check_against_measurements": "Three thresholds in r²SCAN were checked against electron-beam damage. A threshold's largest part is the energy to free an atom, which was checked by 24 elements' cohesive energies, without zero-point or spin–orbit terms. In r²SCAN those are a mean of 0.36 eV (6%) off, and the differences between elements 0.51 eV (25%), of which 94% have the right sign. The three thresholds meet the marks that were set beforehand, but those differences miss theirs, of 20%, so a comparison between elemental solids is rough. Mo's own cohesive energy is 5.70 eV, 16.5% under the measured one (Kittel, 2005). Its bonds to other elements weren't checked.", "slab": "Mo₅₆Cl₂, over 79 Å². The slab was cut from the bulk crystal, with 7 atomic layers. The lowest 2 are held at the bulk's places. The modified layer is the lowest, in r²SCAN+rVV10 in our DFT code, of those that learned potentials proposed after 8,070 trial structures. A plasma leaves a layer that is less ordered, and often thicker. Its lattice is r²SCAN+rVV10's, from our DFT code. Its free atoms were relaxed in r²SCAN in VASP, to a largest force of 0.03 eV/Å.", "threshold_in_r²SCAN": {"eV": 7.78, "between_eV": [7.671, 8.093], "found": "where the spare energy vanishes, by interpolation", "the_Mo_leaves_just_above_it_as": "MoCl", "ratio_to_the_frozen_removal_energy": 1.04}, "the_kicked_atoms": {"about": "In r²SCAN, before the kick. Bonds are judged by distance, up to 1.25 times the covalent radii's sum, but none is counted between a compound's cations, and only one for an H on a non-metal. Bader's charges scatter by about 0.1 e between like atoms.", "kicked_mass_Da": 131.4, "depth_of_the_Mo_under_the_highest_atom_Å": 2.12, "bonds_to_the_rest_Å": {"Mo–Mo": [2.46, 2.64, 2.65, 2.77, 2.9, 2.9, 3.12, 3.52, 3.63], "Cl–Mo": [2.5]}, "bonds_within_the_group_Å": {"Mo–Cl": [2.5]}, "Bader_charges_e": {"the_kicked_Mo": 0.22, "the_whole_group": -0.39, "mean_of_the_atoms_that_hold_it": {"Mo": 0.05}}}, "frozen_removal_energy": {"about": "The energy to take the kicked atoms far away with every atom frozen, theirs and the slab's, as single points on the r²SCAN structure. The slab and the free atoms are each neutral, and each the lowest that a few starting spins led to. The other methods start from r²SCAN's electronic states, and only rVV10 has long-range dispersion. Nothing relaxes, so it's more than a desorption energy.", "eV": {"r²SCAN": 7.5, "r²SCAN+rVV10": 8.0, "PBEsol": 8.9, "RPBE": 6.87}, "the_methods": "agree that it costs energy", "spread_eV": 2.04, "spread_%_of_r²SCAN's": 27.1, "moments_in_r²SCAN_μB": {"free MoCl": 5, "the slab that is left": 0.0}}, "trials_in_r²SCAN": [{"kick_eV": 7.671, "outcome": "MoCl comes clear, but would fall back", "after_fs": 447, "steps_calculated": 112, "highest_rise_of_the_group's_centre_Å": 4.25, "kinetic_energy_along_the_normal_eV": 0.0, "binding_that_remains_eV": 0.16, "spare_eV": -0.11, "gained_by_changes_of_spin_state_eV": 0.04, "drift_of_the_total_energy_%_of_the_kick": -0.7}, {"kick_eV": 8.093, "outcome": "MoCl leaves", "after_fs": 280, "steps_calculated": 72, "highest_rise_of_the_group's_centre_Å": 4.44, "kinetic_energy_along_the_normal_eV": 0.39, "binding_that_remains_eV": 0.17, "spare_eV": 0.3, "gained_by_changes_of_spin_state_eV": 0.01, "drift_of_the_total_energy_%_of_the_kick": -0.9}, {"kick_eV": 10.81, "outcome": "MoCl leaves", "after_fs": 169, "steps_calculated": 60, "highest_rise_of_the_group's_centre_Å": 4.63, "kinetic_energy_along_the_normal_eV": 3.19, "binding_that_remains_eV": 0.15, "spare_eV": 3.08, "gained_by_changes_of_spin_state_eV": 0.06, "drift_of_the_total_energy_%_of_the_kick": -0.3}], "the_slowest_flight_that_left": {"about": "In r²SCAN, after the kick of 8.093 eV. The rise, the kinetic energy and the pull are along the normal, for the centre of mass of the kicked atoms with any ligands that hung on them, less any that have broken away. Their moment is that within the PAW spheres, which hold only part of it.", "columns": ["fs", "rise_Å", "kinetic_energy_eV", "the_cell's_potential_energy_eV", "pull_back_eV_per_Å", "moment_μB"], "rows": [[15.98, 0.53, 6.75, 1.32, 3.91, 0.0], [33.83, 1.05, 4.95, 2.96, 3.0, 2.59], [54.13, 1.56, 3.63, 4.15, 2.25, 3.2], [77.26, 2.05, 2.64, 5.07, 1.75, 3.55], [102.59, 2.51, 1.92, 5.76, 1.43, 3.81], [137.41, 3.04, 1.26, 6.28, 1.06, 3.92], [177.6, 3.53, 0.81, 6.64, 0.77, 3.94], [226.72, 4.0, 0.51, 6.96, 0.44, 4.04]], "hardest_pull_eV_per_Å": 4.11, "at_a_rise_of_Å": 0.62, "as_MoCl_comes_clear": {"angle_from_the_normal_deg": 34, "kinetic_energy_of_its_sideways_motion_eV": 0.17, "kinetic_energy_of_its_rotation_and_vibration_eV": 0.24, "kinetic_energy_of_the_slab_eV": 0.27, "largest_move_of_an_atom_of_the_slab_Å": 0.28}}, "tests_of_the_method": {"The frozen removal energy in r²SCAN on a shifted 4×4 mesh": {"eV": 7.53, "difference_eV": 0.03, "difference_%": 0.3}}, "structure": {"about": "In Å, with atoms counted from 0.", "cell": [[8.893, 0.0, 0.0], [0.0, 8.893, 0.0], [0.0, 0.0, 25.5]], "symbols": ["Mo", "Mo", "Mo", "Mo", "Mo", "Mo", "Mo", "Mo", "Mo", "Mo", "Mo", "Mo", "Mo", "Mo", "Mo", "Mo", "Mo", "Mo", "Mo", "Mo", "Mo", "Mo", "Mo", "Mo", "Mo", "Mo", "Mo", "Mo", "Mo", "Mo", "Mo", "Mo", "Mo", "Mo", "Mo", "Mo", "Cl", "Mo", "Mo", "Mo", "Mo", "Mo", "Mo", "Mo", "Mo", "Mo", "Mo", "Mo", "Mo", "Mo", "Mo", "Mo", "Mo", "Mo", "Mo", "Mo", "Mo", "Cl"], "positions": [[0.0, 2.223, 2.0], [2.223, 4.446, 2.0], [0.0, 6.67, 2.0], [2.223, 0.0, 2.0], [4.446, 2.223, 2.0], [6.67, 4.446, 2.0], [4.446, 6.67, 2.0], [6.67, 0.0, 2.0], [0.0, 0.0, 3.572], [2.223, 2.223, 3.572], [0.0, 4.446, 3.572], [2.223, 6.67, 3.572], [4.446, 0.0, 3.572], [6.67, 2.223, 3.572], [4.446, 4.446, 3.572], [6.67, 6.67, 3.572], [0.0, 6.666, 5.111], [2.224, 0.007, 5.122], [-0.001, 2.216, 5.122], [2.223, 4.449, 5.111], [0.0, 4.45, 6.704], [2.223, 6.666, 6.704], [0.0, 0.0, 6.697], [2.223, 2.223, 6.698], [0.0, 2.224, 8.263], [2.225, 4.445, 8.248], [-0.002, 6.67, 8.248], [2.223, -0.001, 8.263], [-0.005, -0.035, 9.849], [2.228, 2.258, 9.849], [0.003, 4.456, 9.84], [2.22, 6.66, 9.84], [0.08, 6.387, 11.355], [2.211, 0.289, 11.271], [0.012, 1.934, 11.271], [2.143, 4.729, 11.355], [1.112, 5.56, 13.471], [4.447, 6.666, 5.111], [6.671, 0.007, 5.122], [4.445, 2.216, 5.122], [6.669, 4.449, 5.111], [4.446, 4.45, 6.704], [6.669, 6.666, 6.704], [4.446, 0.0, 6.697], [6.67, 2.223, 6.698], [4.446, 2.224, 8.263], [6.672, 4.445, 8.248], [4.444, 6.671, 8.248], [6.67, 0.0, 8.263], [4.442, -0.035, 9.849], [6.674, 2.258, 9.849], [4.449, 4.456, 9.84], [6.666, 6.66, 9.84], [4.526, 6.387, 11.355], [6.657, 0.289, 11.271], [4.458, 1.934, 11.271], [6.589, 4.729, 11.355], [5.559, 5.561, 13.471]], "held_atoms": [0, 1, 2, 3, 4, 5, 6, 7, 8, 9, 10, 11, 12, 13, 14, 15], "kicked_atoms": [32, 36], "direction_of_the_kick": [0, 0, 1], "moves_of_over_0.2_Å_by_the_end_of_the_trial_at_8.093_eV": {"Mo 32": [0.84, -1.41, 4.49], "Mo 35": [0.01, -0.19, -0.16], "Cl 36": [-0.86, 0.45, 4.29], "Mo 53": [0.09, 0.21, 0.03], "Cl 57": [0.24, 0.12, -0.07]}}, "run_times": ["r²SCAN relaxation in VASP (58 atoms): 2,033 s on 32 vCPUs (AMD EPYC).", "single point in VASP (r²SCAN), 7 runs (56 to 58 atoms): 364 to 1,552 s each on 32 vCPUs (AMD EPYC, Intel Xeon).", "single points of a free atom or molecule in VASP, in several spin states (r²SCAN), 4 runs (2 atoms): 227 to 399 s each on 16 vCPUs (AMD EPYC, Intel Xeon).", "a leg of a r²SCAN trajectory in VASP, 10 runs (58 atoms): 1,397 to 5,540 s each on 32 vCPUs (AMD EPYC, Intel Xeon).", "single points in VASP (r²SCAN, r²SCAN+rVV10, PBEsol, RPBE), 2 runs (56 to 58 atoms): 212 to 411 s each on 32 vCPUs (AMD EPYC, Intel Xeon).", "single points of a free atom or molecule in VASP, in several spin states (r²SCAN, r²SCAN+rVV10, PBEsol, RPBE) (2 atoms): 382 s on 16 vCPUs (AMD EPYC).", "r²SCAN single point in VASP, with Bader's charges by critic2 (58 atoms): 278 s on 32 vCPUs (AMD EPYC)."]}